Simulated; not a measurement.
{"material": "amorphous GeTe₄", "nominal_atomic_percent": {"Ge": 20.0, "Te": 80.0}, "how_its_cells_were_made": "A learned potential (a NEP) cooled 6 melts of about 100 atoms (starting temperature 1200 K) at 0.7 K/ps, under 0.3 GPa, and another, PET-MAD, annealed them. VASP, in r²SCAN+rVV10 without spin, then relaxed each glass's atoms and volume at 0 K. The melts were cooled under a load, which was chosen to bring six trial glasses near their measured densities. So fast a quench leaves more disorder than a real glass has, and the composition may really crystallise or unmix.", "cell": "Number 4 of 6. One cell's values scatter about the glass's.", "atoms_in_the_cell": {"Ge": 20, "Te": 80}, "structure": {"method": "A learned potential's quench, last relaxed in r²SCAN+rVV10 by our DFT code.", "cubic_cell_side_angstrom": 15.272, "positions_angstrom": {"Ge": [[1.15, 10.7, 4.59], [11.22, 8.55, 6.96], [1.84, 14.55, 14.71], [8.97, 8.78, 9.08], [14.04, 14.15, 8.02], [4.34, 8.99, 4.66], [12.25, 3.86, 10.0], [3.26, 12.74, 2.45], [1.44, 9.26, 10.7], [14.19, 10.75, 5.71], [14.65, 8.42, 14.0], [0.85, 1.52, 8.01], [4.52, 7.14, 9.6], [2.28, 1.13, 11.88], [9.01, 9.57, 12.61], [7.75, 1.06, 1.51], [10.94, 0.24, 9.27], [4.82, 1.8, 9.02], [10.82, 11.98, 10.51], [11.45, 3.79, 3.88]], "Te": [[11.93, 1.28, 13.58], [2.04, 3.48, 14.65], [7.04, 13.43, 8.3], [7.6, 13.23, 5.62], [7.08, 4.25, 14.45], [14.85, 14.35, 5.47], [12.87, 12.56, 4.41], [13.7, 5.09, 3.37], [0.38, 6.99, 10.04], [12.99, 2.21, 0.65], [1.64, 15.2, 2.09], [9.46, 5.49, 13.71], [2.41, 6.68, 8.18], [3.44, 12.27, 14.81], [5.71, 5.03, 10.61], [2.22, 4.19, 3.05], [9.25, 10.2, 6.73], [8.3, 12.01, 0.37], [14.9, 2.74, 4.52], [9.33, 4.9, 5.0], [9.87, 14.47, 11.4], [12.35, 1.58, 4.96], [5.6, 6.66, 4.48], [12.97, 7.39, 12.24], [14.4, 14.3, 12.18], [5.34, 10.49, 2.73], [5.49, 6.57, 1.65], [1.22, 7.02, 15.17], [5.73, 14.68, 2.07], [0.26, 4.02, 7.06], [6.34, 1.98, 5.03], [14.7, 13.34, 14.8], [10.21, 11.0, 3.67], [6.19, 1.05, 11.17], [12.8, 4.99, 7.62], [2.97, 12.32, 5.51], [3.78, 1.69, 2.18], [3.95, 8.8, 1.04], [11.42, 13.66, 7.54], [9.29, 8.33, 3.9], [5.63, 13.94, 14.44], [9.71, 3.59, 10.51], [1.81, 10.85, 8.61], [10.28, 14.5, 14.65], [10.65, 3.57, 1.36], [14.36, 11.39, 8.33], [5.42, 13.7, 11.33], [1.87, 8.21, 4.51], [8.63, 7.17, 11.62], [7.12, 3.35, 2.67], [6.05, 3.93, 8.07], [13.55, 4.61, 12.15], [2.73, 5.77, 13.22], [8.74, 0.44, 5.25], [13.26, 1.47, 9.72], [2.61, 1.37, 5.95], [4.26, 2.17, 13.24], [0.16, 1.8, 13.25], [8.22, 10.96, 10.51], [13.25, 8.35, 5.35], [9.3, 2.0, 8.29], [12.09, 6.55, 1.08], [4.89, 10.3, 6.83], [4.76, 15.05, 7.39], [6.26, 7.9, 7.8], [13.72, 8.89, 1.17], [9.44, 7.46, 1.33], [0.37, 10.52, 12.75], [2.48, 2.82, 9.81], [0.93, 11.41, 2.08], [11.74, 8.98, 9.46], [3.68, 4.05, 5.39], [10.06, 6.13, 7.41], [7.2, 9.8, 14.44], [8.16, 1.57, 14.24], [9.92, 14.97, 2.12], [11.33, 10.65, 12.99], [3.94, 8.84, 11.5], [10.83, 11.01, 0.95], [1.78, 13.91, 11.24]]}}, "density": {"method": "The volume that VASP's r²SCAN+rVV10 gave after the learned potential's quench.", "known_error": "It was about 4% under the measured density in 32 chalcogenide glasses and films.", "g_per_cm3": 5.44}, "thermal_conductivity": {"method": "Calculated by the harmonic theory of Allen and Feldman, in r²SCAN+rVV10 without spin, by our plane-wave PAW DFT code. That relaxed the cell's atoms again at its volume, to 0.003 eV/Å, and found its force constants by perturbation theory, at 300 eV and Γ. They were interpolated to 4×4×4 wavevectors, with the long-ranged forces of the Born charges. A mode's diffusivity sums its couplings to the others by the heat flux, and we gave that sum's delta function a Gaussian's standard deviation of 0.27 meV, which is four spacings of the lower half of the modes. The modes have Bose–Einstein statistics, and the structure is frozen at every temperature. Anharmonicity, the long free paths of sound waves, any electrons' heat and a film's interfaces are left out.", "known_error": "It usually reads low, and it failed its check on changes. For about 35 chalcogenide glasses and films at room temperature, it gave a median of about 0.75 of the measured value, and 0.6 to 1.15 for eight in ten. Most bulk selenides read about 0.7, as did Ge₂Sb₂Te₅, the best-measured film, while one laboratory's films and two Te-rich glasses mostly read high. It followed the changes among bulk Ge–Ga–Se glasses, but among like tellurides it did worse than assuming none. Other temperatures are unchecked, and many such glasses soften or crystallise below 600 K.", "cautions": ["Some of these results are doubtful; see the notes after them."], "at_300_k_w_per_m_k": 0.122, "along_x_y_and_z_at_300_k_w_per_m_k": [0.103, 0.129, 0.134], "by_temperature_w_per_m_k": {"100 K": 0.117, "150 K": 0.12, "200 K": 0.121, "250 K": 0.122, "300 K": 0.122, "400 K": 0.123, "500 K": 0.123, "600 K": 0.123}, "notes_on_the_results": {"cautions": ["In this cell, some interpolated modes away from Γ are imaginary, and are left out."]}}, "dielectric_response": {"method": "Perturbation theory in r²SCAN+rVV10 by our DFT code, on one shifted k-point, with the ions' part from the harmonic modes at Γ. One soft mode can dominate that part in a cell.", "known_error": "These weren't checked against measurements, and defect levels in a quenched cell's gap can inflate them. In 99 chalcogenide cells the electronic constant was a median 6% above that of a method in VASP, and the static one 9%. In this cell, the program warned that the k-points may be too few for this response.", "electronic_dielectric_constant": 17.4, "static_dielectric_constant": 33.1, "mean_born_charges_e": {"Ge": 2.12, "Te": -0.53}}, "run_times": ["r²SCAN+rVV10 relaxation, perturbation theory with a field and Allen–Feldman sums in our DFT code (100 atoms): 4,218 s on 16 vCPUs (AMD EPYC)."]}